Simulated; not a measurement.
{"formula": "ICl", "space_group": "P2_1/c", "property": "formation and cohesive energy", "units": {"formation energy": "eV per atom", "cohesive energy": "eV per atom"}, "notes": ["The measured volume is a single paper's, mostly at room temperature, and other papers' can differ from it by 1 or 2%.", "These energies are for 0 K, without zero-point motion, and without spin–orbit coupling unless their method names it.", "The starting structure is a measured one from the Crystallography Open Database, with 16 atoms in the primitive cell.", "A method without structure_from relaxed the crystal itself. Its time sums all of its runs on this crystal, with any search of magnetic orders. A method with structure_from starts from that ground state, whose runs its time leaves out, and so does one with relaxed_again_from, which then relaxes the crystal by its own method. Runs on elements and free atoms, which many crystals share, are mostly left out too. Machines differ, so like runs' times can differ severalfold. K-points are counted before symmetry."], "caution": "Some of these results are doubtful; see the notes after them.", "calculated": {"learned potentials": [{"method": "MACE-MPA-0 (a learned potential that was trained on PBE), at its own relaxed structure and not DFT's", "program": "UPET 0.3.1; MACE 0.3.16; ASE 3.30", "values": {"formation energy": -0.156}, "vCPU_hours": 0.91, "longest_run": "The learned potentials MACE-MPA-0, PET-MAD, PET-OMat and PET-OMATPES, relaxation in each (10 atoms): 75 s on 4 vCPUs (AMD EPYC)", "time_is_shared_with": ["PET-MAD", "PET-OMATPES", "PET-OMat"]}, {"method": "PET-MAD (a learned potential that was trained on r²SCAN), at its own relaxed structure and not DFT's", "program": "UPET 0.3.1; MACE 0.3.16; ASE 3.30", "values": {"formation energy": -0.205}, "vCPU_hours": 0.91, "longest_run": "The learned potentials MACE-MPA-0, PET-MAD, PET-OMat and PET-OMATPES, relaxation in each (10 atoms): 75 s on 4 vCPUs (AMD EPYC)", "time_is_shared_with": ["PET-OMATPES", "PET-OMat", "MACE-MPA-0"]}, {"method": "PET-OMat (a learned potential that was trained on PBE), at its own relaxed structure and not DFT's", "program": "UPET 0.3.1; MACE 0.3.16; ASE 3.30", "values": {"formation energy": -0.16}, "vCPU_hours": 0.91, "longest_run": "The learned potentials MACE-MPA-0, PET-MAD, PET-OMat and PET-OMATPES, relaxation in each (10 atoms): 75 s on 4 vCPUs (AMD EPYC)", "time_is_shared_with": ["PET-MAD", "PET-OMATPES", "MACE-MPA-0"]}, {"method": "PET-OMATPES (a learned potential that was trained on r²SCAN), at its own relaxed structure and not DFT's", "program": "UPET 0.3.1; MACE 0.3.16; ASE 3.30", "values": {"formation energy": -0.204}, "vCPU_hours": 0.91, "longest_run": "The learned potentials MACE-MPA-0, PET-MAD, PET-OMat and PET-OMATPES, relaxation in each (10 atoms): 75 s on 4 vCPUs (AMD EPYC)", "time_is_shared_with": ["PET-MAD", "PET-OMat", "MACE-MPA-0"]}], "the local density approximation": [{"method": "LDA", "program": "our DFT code", "notes": ["Its PAW files were made for PBE, and in tests two programs' LDA formation energies typically differed by 0.01 eV per atom, and by 0.02 in oxides."], "values": {"formation energy": -0.286}, "volume_above_measured_percent": -16.3, "vCPU_hours": 0.25, "longest_run": "Our DFT code, LDA relaxation (16 atoms, 18 k-points, 15 steps): 27 s on 4 vCPUs (AMD EPYC)"}], "GGAs": [{"method": "BLYP", "program": "our DFT code", "caution": "Some of these results are doubtful; see the notes after them.", "values": {"formation energy": -0.171}, "volume_above_measured_percent": 313.1, "vCPU_hours": 1.2, "longest_run": "Our DFT code, BLYP relaxation, unconverged (16 atoms, 18 k-points, 30 steps): 3.6 min on 4 vCPUs (AMD EPYC)"}, {"method": "PBE", "program": "VASP 6.6.1", "caution": "Some of these results are doubtful; see the notes after them.", "values": {"formation energy": -0.19}, "volume_above_measured_percent": 39.8}, {"method": "PBE", "program": "our DFT code", "caution": "Some of these results are doubtful; see the notes after them.", "values": {"formation energy": -0.191}, "volume_above_measured_percent": 39.3, "vCPU_hours": 0.32, "longest_run": "Our DFT code, PBE relaxation (16 atoms, 18 k-points, 22 steps): 69 s on 4 vCPUs (AMD EPYC)"}, {"method": "PBEsol", "program": "our DFT code", "values": {"formation energy": -0.197}, "volume_above_measured_percent": 0.1, "vCPU_hours": 0.22, "longest_run": "Our DFT code, PBEsol relaxation (16 atoms, 18 k-points, 11 steps): 25 s on 4 vCPUs (AMD EPYC)"}, {"method": "PBEsol", "program": "VASP 6.6.1", "values": {"formation energy": -0.196}, "volume_above_measured_percent": 0.3}, {"method": "revPBE", "program": "our DFT code", "caution": "Some of these results are doubtful; see the notes after them.", "values": {"formation energy": -0.171}, "volume_above_measured_percent": 103.1, "vCPU_hours": 0.65, "longest_run": "Our DFT code, revPBE relaxation (16 atoms, 18 k-points, 21 steps): 88 s on 4 vCPUs (AMD EPYC)"}, {"method": "RPBE", "program": "our DFT code", "caution": "Some of these results are doubtful; see the notes after them.", "values": {"formation energy": -0.176}, "volume_above_measured_percent": 71.9, "vCPU_hours": 0.38, "longest_run": "Our DFT code, RPBE relaxation (16 atoms, 18 k-points, 21 steps): 78 s on 4 vCPUs (AMD EPYC)"}], "GGAs with dispersion forces": [{"method": "BEEF-vdW", "program": "VASP 6.6.1", "values": {"formation energy": -0.235}, "volume_above_measured_percent": 16.9}, {"method": "optB86b-vdW", "program": "VASP 6.6.1", "values": {"formation energy": -0.269}, "volume_above_measured_percent": -6.9}, {"method": "optB88-vdW", "program": "VASP 6.6.1", "values": {"formation energy": -0.273}, "volume_above_measured_percent": -5.4}, {"method": "PBE+D3", "program": "our DFT code", "values": {"formation energy": -0.237}, "volume_above_measured_percent": -4.2, "vCPU_hours": 0.21, "longest_run": "Our DFT code, PBE+D3 relaxation (16 atoms, 18 k-points, 13 steps): 29 s on 4 vCPUs (AMD EPYC)"}, {"method": "rev-vdW-DF2", "program": "VASP 6.6.1", "values": {"formation energy": -0.245}, "volume_above_measured_percent": -6.4}, {"method": "revPBE+D3", "program": "our DFT code", "values": {"formation energy": -0.235}, "volume_above_measured_percent": -7.3, "vCPU_hours": 0.19, "longest_run": "Our DFT code, revPBE+D3 relaxation (16 atoms, 18 k-points, 12 steps): 28 s on 4 vCPUs (AMD EPYC)"}, {"method": "rVV10", "program": "VASP 6.6.1", "values": {"formation energy": -0.262}, "volume_above_measured_percent": -6.2}, {"method": "vdW-DF-cx", "program": "VASP 6.6.1", "values": {"formation energy": -0.245}, "volume_above_measured_percent": -6.8}, {"method": "vdW-DF2", "program": "VASP 6.6.1", "values": {"formation energy": -0.251}, "volume_above_measured_percent": 5.9}, {"method": "vdW-DF3-opt2", "program": "VASP 6.6.1", "values": {"formation energy": -0.263}, "volume_above_measured_percent": -9.0}, {"method": "BEEF-vdW, with its ensemble's spread", "program": "VASP 6.6.1", "relaxed_again_from": "r²SCAN+rVV10", "uncertainty_of_the_calculation": {"formation energy": 0.09}, "values": {"formation energy": -0.235}}], "meta-GGAs": [{"method": "LAK", "program": "VASP 6.6.1", "values": {"formation energy": -0.247}, "volume_above_measured_percent": -0.2}, {"method": "MS2", "program": "VASP 6.6.1", "caution": "Some of these results are doubtful; see the notes after them.", "values": {"formation energy": -0.208}, "volume_above_measured_percent": 11.1}, {"method": "revTPSS", "program": "VASP 6.6.1", "notes": ["In our tests this functional took one or more elements, which it isn't run on, to energies that seem too low by over 0.1 eV per atom. A compound could do the same."], "caution": "Some of these results are doubtful; see the notes after them.", "values": {"formation energy": -0.177}, "volume_above_measured_percent": 64.6}, {"method": "r²SCAN", "program": "our DFT code", "values": {"formation energy": -0.206, "cohesive energy": 1.48}, "volume_above_measured_percent": 4.5, "vCPU_hours": 0.48, "longest_run": "Our DFT code, r²SCAN relaxation (16 atoms, 18 k-points, 12 steps): 20 s on 16 vCPUs (AMD EPYC)"}, {"method": "r²SCAN", "program": "VASP 6.6.1", "values": {"formation energy": -0.205, "cohesive energy": 1.47}, "volume_above_measured_percent": 4.4}, {"method": "r²SCAN", "program": "ABINIT 10.8.3", "values": {"formation energy": -0.201}, "volume_above_measured_percent": 4.5}, {"method": "r²SCAN+D3", "program": "our DFT code", "values": {"formation energy": -0.242}, "volume_above_measured_percent": -3.8, "vCPU_hours": 0.43, "longest_run": "Our DFT code, r²SCAN+D3 relaxation (16 atoms, 18 k-points, 11 steps): 19 s on 16 vCPUs (AMD EPYC)"}, {"method": "r²SCAN+D4", "program": "our DFT code", "values": {"formation energy": -0.238}, "volume_above_measured_percent": -2.3, "vCPU_hours": 0.44, "longest_run": "Our DFT code, r²SCAN+D4 relaxation (16 atoms, 72 k-points, 2 steps): 24 s on 16 vCPUs (Intel Xeon)"}, {"method": "r²SCAN+rVV10", "program": "our DFT code", "values": {"formation energy": -0.251, "cohesive energy": 1.63}, "volume_above_measured_percent": -6.7, "vCPU_hours": 0.43, "longest_run": "Our DFT code, r²SCAN+rVV10 relaxation (16 atoms, 18 k-points, 12 steps): 15 s on 16 vCPUs (AMD EPYC)"}, {"method": "r²SCAN-L", "program": "VASP 6.6.1", "notes": ["In our tests this functional took one or more elements, which it isn't run on, to energies that seem too low by over 0.1 eV per atom. A compound could do the same."], "values": {"formation energy": -0.201}, "volume_above_measured_percent": 2.7}, {"method": "SCAN", "program": "VASP 6.6.1", "values": {"formation energy": -0.249}, "volume_above_measured_percent": 0.0}, {"method": "r²SCAN+rVV10, corrected for spin–orbit coupling", "program": "our DFT code", "structure_from": "r²SCAN+rVV10", "spin_orbit_shift_from": {"formation energy": "r²SCAN+rVV10+SOC in our DFT code", "cohesive energy": "r²SCAN+rVV10+SOC in our DFT code"}, "values": {"formation energy": -0.257}, "vCPU_hours": 0.084, "longest_run": "Our DFT code, r²SCAN+rVV10+SOC single point with band energies (16 atoms, 15 k-points, bands at 15 k-points): 19 s on 16 vCPUs (Intel Xeon)"}, {"method": "r²SCAN, corrected for spin–orbit coupling", "program": "our DFT code", "structure_from": "r²SCAN", "spin_orbit_shift_from": {"formation energy": "r²SCAN+SOC in our DFT code", "cohesive energy": "r²SCAN+SOC in our DFT code"}, "values": {"formation energy": -0.213}, "vCPU_hours": 0.11, "longest_run": "Our DFT code, r²SCAN+SOC single point with band energies (16 atoms, 15 k-points, bands at 15 k-points): 24 s on 16 vCPUs (AMD EPYC)"}], "hybrid functionals": [{"method": "B3LYP", "program": "our DFT code", "caution": "Some of these results are doubtful; see the notes after them.", "values": {"formation energy": -0.139}, "volume_above_measured_percent": 230.2, "vCPU_hours": 3.8, "longest_run": "Our DFT code, B3LYP relaxation (16 atoms, 15 k-points, 25 steps): 9.2 min on 16 vCPUs (AMD EPYC)"}, {"method": "HSE06", "program": "our DFT code", "caution": "Some of these results are doubtful; see the notes after them.", "values": {"formation energy": -0.152}, "volume_above_measured_percent": 27.5, "vCPU_hours": 1.9, "longest_run": "Our DFT code, HSE06 relaxation (16 atoms, 15 k-points, 13 steps): 2.8 min on 16 vCPUs (Intel Xeon)"}, {"method": "HSE06", "program": "VASP 6.6.1", "caution": "Some of these results are doubtful; see the notes after them.", "values": {"formation energy": -0.152}, "volume_above_measured_percent": 25.9}, {"method": "HSE06+D3", "program": "our DFT code", "values": {"formation energy": -0.206}, "volume_above_measured_percent": -7.1, "vCPU_hours": 1.3, "longest_run": "Our DFT code, HSE06+D3 relaxation (16 atoms, 15 k-points, 8 steps): 90 s on 16 vCPUs (AMD EPYC)"}, {"method": "HSEsol", "program": "our DFT code", "values": {"formation energy": -0.162}, "volume_above_measured_percent": 2.6, "vCPU_hours": 12, "longest_run": "Our DFT code, HSEsol relaxation (16 atoms, 15 k-points, 8 steps): 41 min on 16 vCPUs (Intel Xeon)"}, {"method": "PBE0", "program": "our DFT code", "caution": "Some of these results are doubtful; see the notes after them.", "values": {"formation energy": -0.149}, "volume_above_measured_percent": 27.7, "vCPU_hours": 2.5, "longest_run": "Our DFT code, PBE0 relaxation (16 atoms, 15 k-points, 15 steps): 4.8 min on 16 vCPUs (Intel Xeon)"}, {"method": "r²SCAN0", "program": "our DFT code", "values": {"formation energy": -0.159}, "volume_above_measured_percent": 5.0, "vCPU_hours": 1.4, "longest_run": "Our DFT code, r²SCAN0 relaxation (16 atoms, 15 k-points, 9 steps): 2.3 min on 16 vCPUs (AMD EPYC)"}, {"method": "r²SCANh", "program": "our DFT code", "values": {"formation energy": -0.187}, "volume_above_measured_percent": 4.5, "vCPU_hours": 1.1, "longest_run": "Our DFT code, r²SCANh relaxation (16 atoms, 15 k-points, 7 steps): 77 s on 16 vCPUs (AMD EPYC)"}, {"method": "HSE06, corrected for spin–orbit coupling", "program": "our DFT code", "structure_from": "HSE06", "spin_orbit_shift_from": {"formation energy": "r²SCAN+SOC in our DFT code"}, "caution": "Some of these results are doubtful; see the notes after them.", "values": {"formation energy": -0.157}, "vCPU_hours": 1.2, "longest_run": "Our DFT code, HSE06+SOC single point with band energies (16 atoms, 8 k-points, bands at 3 k-points): 2.0 min on 32 vCPUs (AMD EPYC)"}], "the RPA": [{"method": "RPA", "program": "VASP 6.6.1", "structure_from": "r²SCAN+rVV10", "uncertainty_of_the_calculation": {"formation energy": 0.03, "cohesive energy": 0.05}, "notes": ["The RPA's orbitals, r²SCAN's and not PBEsol's, were chosen here partly because they matched measured energies and volumes slightly better, in tests that may have included this crystal."], "values": {"formation energy": -0.16, "cohesive energy": 1.34}}], "quantum Monte Carlo and coupled clusters": [{"method": "diffusion Monte Carlo", "program": "QMCPACK 4.4.0; Quantum ESPRESSO 7.5", "structure_from": "r²SCAN+rVV10", "uncertainty_of_the_calculation": {"cohesive energy": 0.1}, "notes": ["Spin–orbit coupling, which is left out, lowers the free atoms by about 0.17 eV per atom, by measured or calculated levels, so the cohesive energy of ICl is too high by up to about that much, here and in a functional alike."], "values": {"cohesive energy": 1.48}}]}, "without_a_value": [{"methods": ["AM05 in VASP"], "why": "It gave no result. The electrons did not reach self-consistency."}, {"methods": ["OFR2 in VASP"], "why": "Our set-up doesn't run it."}, {"methods": ["AFQMC on cohesion"], "why": "Our set-up doesn't run it: Its cell has over 96 electrons to be walked, which is too many for the memory that a run is given here, in the larger basis that a cohesive energy needs."}], "notes_on_the_results": {"notes_on_several_methods": [{"methods": ["BLYP", "PBE", "revPBE", "RPBE", "MS2", "revTPSS", "B3LYP", "HSE06", "PBE0", "HSE06, corrected for spin–orbit coupling"], "note": "Its relaxation moved far from the starting structure, so its bonding may differ from the real crystal's."}, {"methods": ["BLYP", "PBE", "revPBE", "RPBE", "revTPSS", "B3LYP", "HSE06", "PBE0", "HSE06, corrected for spin–orbit coupling"], "note": "Its layers, chains or molecules are all but unbound in this functional, so its volume probably depends on where the relaxation stopped."}]}}